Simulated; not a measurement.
{"subject": "A step of wet etching: the Si–H bond of Si(SiH₃)₂(OH)–H, attacked in water by OH⁻, with 3 further water molecules", "context": "The cluster is a free molecule that stands for one site of silicon, with no lattice to hold it. The etchant is met in TMAH, KOH and ammonia baths. Clusters and etchants are crossed systematically, so this needn't be a workable etch, and one step's rate isn't a film's etch rate.", "cluster_smiles": "O[Si:1]([SiH3])([SiH3])[H:2]", "etchant_smiles": "[OH-:3]", "numbered_atoms": "1 is the centre, 2 leaves it, and 3 or an atom like it attacks. Protons on N, O, S and halogens are free to move, so the names are of the starting forms.", "total_charge": -1, "method": {"search": "A learned potential (OrbMol-v2), with a correction for the solvent that we fitted to DFT, searched at random for the complexes, intermediates and saddles, with protons passing directly or by way of the other molecules. It kept only paths on which the named etchant breaks the named bond, though a water may bind the centre too, and which leave the cluster's other bonds whole. So an attack by another of the molecules, on another bond or on a capping group may be faster. Most of that search ran on a quicker network that we taught to copy the potential, which then refined the lowest. All structures are closed shells, so no path by way of radicals, or of the solid's own electrons and holes, was searched.", "structures_and_vibrations": "B3LYP-D4 in PySCF, in a C-PCM continuum of water with SMD's radii (but at least 2 Å for metals), then converged the lowest candidates, followed each saddle downhill to both its ends by relaxations in short steps, and gave the vibrations, by differences of its forces. Its basis is def2-SVP on H to F, and def2-TZVP on heavier atoms without the main groups' f functions, with diffuse functions on N, chalcogens and halogens. Every structure, vibration and energy here is from DFT or beyond. ", "energies": "Final energies are single points by PySCF, in the def2-TZVPD basis with density fitting, in SMD's continuum of water at 25 °C, with SMD18's radii for Br and I and at least 2 Å for each metal. Elements past Kr have def2's scalar-relativistic core potentials, and there is no other relativity, no spin–orbit coupling and no counterpoise correction. The second continuum is C-PCM, with 1.2 times the van der Waals radii (1.32 Å for H, and at least 2.4 Å for metals) and no surface tensions. The values in a vacuum are on the same structures. There most ions with two or more negative charges don't bind their last electrons, which only the basis holds in. CCSD(T) is a composite estimate of its basis limit in a vacuum, with ωB97M-V's solvation energy added: Hartree–Fock in quadruple zeta, MP2's correlation extrapolated from triple and quadruple zeta (both by PySCF), and Psi4's DLPNO-CCSD(T) less its local MP2 in triple zeta, with its normal cut-offs, but for a tight one on pairs and looser ones on triples. The bases are jun-cc-pV(n+d)Z for H, B to F and Al to Cl, cc-pwCVnZ for the d block, and aug-cc-pwCVnZ less its highest diffuse shell for the heavier p block, with core potentials from Cu on. The d block's outer cores and the heavier p block's d shells are correlated, and other cores are frozen. On 14 small reactions of ours, the local approximation was 0.014 eV (0.6% of their mean size) from canonical CCSD(T) on average, and at most 0.04 eV (3%), and bound every complex a little too weakly.", "charges_and_bond_orders": "Charges, Wiberg's bond orders (both in intrinsic atomic orbitals) and frontier levels are ωB97M-V's in SMD. Atoms are numbered by their lines in that point's own structure, and angles are in degrees.", "free_energies": "A free energy adds to each method's energy the zero-point and thermal terms of a rigid rotor and harmonic oscillator, with Grimme's free-rotor entropy for soft modes, at 1 mol/L. Each state is the lowest arrangement that was found for it, with no symmetry number or entropy of conformers, so values are for one bond. Changes of conformer and of hydrogen bonds, the moves of protons away from an intermediate's centre or within the reactants' and products' complexes, and a metal's uptake of water are all taken to be fast.", "barriers_and_rates": "The barrier is the largest rise in free energy along the path, from the separate reactants, their complex, or any intermediate that is reached before that rise's top. B3LYP-D4, with estimated thermal terms, judges which minima off the path are so reached. But where such a minimum seemed deep enough to raise the barrier, and its way in lay within about 30 kJ/mol of that top, ωB97M-V at 25 °C settles it for all methods. Every method's barrier is along the path that is lowest by ωB97M-V, which needn't be its own lowest. Rates are Eyring's, with no tunnelling or recrossing. The continuum is that of pure water at 25 °C at every temperature, which is a rough stand-in for a hot or concentrated bath, and its own entropy is counted in the energy. Bringing molecules together costs a gas's entropy here, so a barrier from the separate reactants probably grows too fast with temperature, by roughly 15 kJ/mol in 100 K, and these rates give no reliable activation energy."}, "known_errors": "These calculations missed their check against measurements, in every method. On 31 measured rates of molecules in water, ωB97M-V's barriers are 13 kJ/mol (17%) off on average, which is over a hundredfold in rate. It orders 49 of 53 clearly different pairs of molecules' rates rightly, but its differences are about as far off as the measured ones are large. Against 19 etch rates of Si, Ge and their compounds, each taken as one site's barrier, it's 27 kJ/mol (30%) off, and orders only 16 of 21 clear pairs rightly, so it doesn't predict selectivities. Its 22 activation energies are 30 kJ/mol (51%) too low on average. No molecule tested an oxidation, fluoride's attack on Si, or any bond of Si or Ge but Si–O, and nothing tested HfO₂, ZrO₂, a low-k film or any III–V compound but AlN. For Si–Si and Si–H bonds, ωB97M-V's barriers are 4 kJ/mol (5%) off on average against five etch rates of silicon, in baths with no oxidant. Water's own path also runs in such a bath, so a barrier above water's doesn't mean that this etchant slows the step. In our own tests, three new searches in place of the one, with an earlier and less thorough way of following them up, moved 102 barriers by 4 kJ/mol (6%) on average, 13 of them by over 10, and by at most 26. Converging and vibrating the structures again in a triple-zeta basis on every atom moved 21 smaller cases' barriers by 1.2 kJ/mol (1.4%) on average, and by at most 4. The forces leave out the grid's response. Adding it, on a finer grid, moved 34 structures' free energies by 0.3 kJ/mol on average (0.4% of a typical barrier), and by at most 3.", "separate_reactants": {"about": "The zero of every level is the cluster alone at 1 mol/L, and the etchant together with its waters at 1 mol/L, each in the continuum.", "cluster": {"centre": "Si2", "centre's_charge": 0.7, "centre's_neighbours": [{"atoms": "Si2–H6", "group": "H, which leaves", "length_ang": 1.486, "bond_order": 0.93, "charge": -0.14}, {"atoms": "Si2–O1", "group": "OH", "length_ang": 1.676, "bond_order": 0.74, "charge": -0.91, "hydrogen_bonds_accepted": 0, "angle_from_the_leaving_atom": 104}, {"atoms": "Si2–Si3", "group": "SiH₃", "length_ang": 2.355, "bond_order": 0.96, "charge": 0.35, "angle_from_the_leaving_atom": 110}, {"atoms": "Si2–Si4", "group": "SiH₃", "length_ang": 2.355, "bond_order": 0.96, "charge": 0.35, "angle_from_the_leaving_atom": 109}], "highest_filled_eV": -9.28, "lowest_empty_eV": 0.769}, "etchant_with_its_waters": {"molecules": "OH⁻ + 3 H₂O", "highest_filled_eV": -9.85}}, "mechanism": "associative: the centre takes a new group, and the bond breaks afterwards", "lowest_path_found": [{"point": "the reactants' complex", "molecules": "Si₃H₇O⁻ + 4 H₂O", "free_energy_at_25_C_kJ_per_mol": {"ωB97M-V": -13.5, "PBE0-D3(BJ)": -14.7, "r²SCAN-D4": -18.9, "LC-ωPBE-D3(BJ)": -9.2, "CCSD(T)": -16.2, "ωB97M-V in C-PCM": -16.9}, "energy_without_thermal_terms_by_ωB97M-V_kJ_per_mol": -76.5, "centre": "Si2", "centre's_charge": 0.73, "centre's_neighbours": [{"atoms": "Si2–H5", "group": "H, which leaves", "length_ang": 1.502, "bond_order": 0.87, "charge": -0.19}, {"atoms": "Si2–O1", "group": "O", "length_ang": 1.618, "bond_order": 0.89, "charge": -1.02, "hydrogen_bonds_accepted": 3, "angle_from_the_leaving_atom": 113}, {"atoms": "Si2–Si3", "group": "SiH₃", "length_ang": 2.361, "bond_order": 0.94, "charge": 0.31, "angle_from_the_leaving_atom": 106}, {"atoms": "Si2–Si4", "group": "SiH₃", "length_ang": 2.361, "bond_order": 0.94, "charge": 0.31, "angle_from_the_leaving_atom": 106}], "imaginary_modes_counted_as_real_per_cm": ["16i"]}, {"point": "held point 1", "what": "No clearly lower saddle was found for this part, in which Si2–O9 forms. So B3LYP-D4 held that bond at a series of lengths, and relaxed each structure from its neighbour, starting from an arrangement that the learned potential had searched for. This is that scan's highest point.", "scan's_lengths_ang": [1.86, 1.89, 2.04, 2.2, 2.37, 2.53, 2.69, 2.85, 3.02], "scan's_B3LYP-D4_energies_above_a_minimum_with_the_bond_whole_kJ_per_mol": [2.1, 2.3, 6.5, 11.2, 13.7, 14.1, 14.3, 15.1, 7.1], "free_energy_at_25_C_kJ_per_mol": {"ωB97M-V": 30.7, "PBE0-D3(BJ)": 35.7, "r²SCAN-D4": 28.1, "LC-ωPBE-D3(BJ)": 37.3, "CCSD(T)": 36.6, "ωB97M-V in C-PCM": 29.2}, "energy_without_thermal_terms_by_ωB97M-V_kJ_per_mol": -39.1, "centre": "Si2", "centre's_charge": 0.71, "centre's_neighbours": [{"atoms": "Si2–H5", "group": "H, which leaves", "length_ang": 1.495, "bond_order": 0.9, "charge": -0.17}, {"atoms": "Si2–O1", "group": "OH", "length_ang": 1.677, "bond_order": 0.73, "charge": -0.91, "hydrogen_bonds_accepted": 0, "angle_from_the_leaving_atom": 101}, {"atoms": "Si2–Si3", "group": "SiH₃", "length_ang": 2.35, "bond_order": 0.95, "charge": 0.35, "angle_from_the_leaving_atom": 109}, {"atoms": "Si2–Si4", "group": "SiH₃", "length_ang": 2.35, "bond_order": 0.95, "charge": 0.35, "angle_from_the_leaving_atom": 109}, {"atoms": "Si2–O9", "group": "OH", "length_ang": 2.847, "bond_order": 0.06, "charge": -0.94, "hydrogen_bonds_accepted": 2, "angle_from_the_leaving_atom": 173}]}, {"point": "intermediate 1", "what": "an adduct", "molecules": "Si₃H₉O₂⁻ + 3 H₂O", "free_energy_at_25_C_kJ_per_mol": {"ωB97M-V": 11.8, "PBE0-D3(BJ)": 19.6, "r²SCAN-D4": 16.6, "LC-ωPBE-D3(BJ)": 19.4, "CCSD(T)": 18.5, "ωB97M-V in C-PCM": 6.8}, "energy_without_thermal_terms_by_ωB97M-V_kJ_per_mol": -62.5, "centre": "Si2", "centre's_charge": 0.75, "centre's_neighbours": [{"atoms": "Si2–H5", "group": "H, which leaves", "length_ang": 1.488, "bond_order": 0.89, "charge": -0.18}, {"atoms": "Si2–O1", "group": "OH", "length_ang": 1.861, "bond_order": 0.47, "charge": -0.92, "hydrogen_bonds_accepted": 1, "angle_from_the_leaving_atom": 86}, {"atoms": "Si2–Si3", "group": "SiH₃", "length_ang": 2.359, "bond_order": 0.94, "charge": 0.32, "angle_from_the_leaving_atom": 121}, {"atoms": "Si2–Si4", "group": "SiH₃", "length_ang": 2.366, "bond_order": 0.93, "charge": 0.28, "angle_from_the_leaving_atom": 123}, {"atoms": "Si2–O9", "group": "OH", "length_ang": 1.861, "bond_order": 0.47, "charge": -0.92, "hydrogen_bonds_accepted": 1, "angle_from_the_leaving_atom": 85}]}, {"point": "held point 2", "what": "No clearly lower saddle was found for this part, in which Si2–H5 breaks. So B3LYP-D4 held that bond at a series of lengths, and relaxed each structure from its neighbour, starting from an arrangement that the learned potential had searched for. This is that scan's highest point.", "scan's_lengths_ang": [1.6, 1.74, 1.9, 2.06, 2.22, 2.38, 2.54, 2.7, 2.86, 3.02], "scan's_B3LYP-D4_energies_above_a_minimum_with_the_bond_whole_kJ_per_mol": [30.1, 28.5, 28.6, 31.5, 33.8, 35.3, 36.5, 37.9, 39.2, 40.4], "free_energy_at_25_C_kJ_per_mol": {"ωB97M-V": 36.8, "PBE0-D3(BJ)": 39.5, "r²SCAN-D4": 32.3, "LC-ωPBE-D3(BJ)": 46.1, "CCSD(T)": 48.4, "ωB97M-V in C-PCM": 31.3}, "energy_without_thermal_terms_by_ωB97M-V_kJ_per_mol": -22.6, "centre": "Si2", "centre's_charge": 1.09, "centre's_neighbours": [{"atoms": "Si2–H5", "group": "H, which leaves", "length_ang": 3.017, "bond_order": 0.04, "charge": -0.51}, {"atoms": "Si2–O1", "group": "OH", "length_ang": 1.672, "bond_order": 0.74, "charge": -0.91, "hydrogen_bonds_accepted": 0, "angle_from_the_leaving_atom": 168}, {"atoms": "Si2–Si3", "group": "SiH₃", "length_ang": 2.359, "bond_order": 0.91, "charge": 0.29, "angle_from_the_leaving_atom": 68}, {"atoms": "Si2–Si4", "group": "SiH₃", "length_ang": 2.355, "bond_order": 0.93, "charge": 0.31, "angle_from_the_leaving_atom": 68}, {"atoms": "Si2–O9", "group": "OH", "length_ang": 1.66, "bond_order": 0.74, "charge": -0.94, "hydrogen_bonds_accepted": 0, "angle_from_the_leaving_atom": 86}]}, {"point": "intermediate 2", "what": "an intermediate with the bond broken and a new group on the centre", "molecules": "Si₃H₈O₂ + H⁻ + 3 H₂O", "free_energy_at_25_C_kJ_per_mol": {"ωB97M-V": 27.9, "PBE0-D3(BJ)": 25.6, "r²SCAN-D4": 16.7, "LC-ωPBE-D3(BJ)": 35.6, "CCSD(T)": 36.3, "ωB97M-V in C-PCM": 20.0}, "energy_without_thermal_terms_by_ωB97M-V_kJ_per_mol": -34.5, "centre": "Si2", "centre's_charge": 1.07, "centre's_neighbours": [{"atoms": "Si2–H5", "group": "H, which leaves", "length_ang": 3.504, "bond_order": 0, "charge": -0.54}, {"atoms": "Si2–O1", "group": "OH", "length_ang": 1.664, "bond_order": 0.75, "charge": -0.91, "hydrogen_bonds_accepted": 1, "angle_from_the_leaving_atom": 83}, {"atoms": "Si2–Si3", "group": "SiH₃", "length_ang": 2.358, "bond_order": 0.92, "charge": 0.31, "angle_from_the_leaving_atom": 101}, {"atoms": "Si2–Si4", "group": "SiH₃", "length_ang": 2.358, "bond_order": 0.93, "charge": 0.32, "angle_from_the_leaving_atom": 139}, {"atoms": "Si2–O6", "group": "OH", "length_ang": 1.645, "bond_order": 0.8, "charge": -0.95, "hydrogen_bonds_accepted": 0, "angle_from_the_leaving_atom": 36}]}, {"point": "saddle 1", "what": "Between the two ends of its descents, H17 moves from O6 to H5.", "unstable_mode_per_cm": "1006i", "that_mode_mostly_changes": ["H5–H17", "O6–H17"], "free_energy_at_25_C_kJ_per_mol": {"ωB97M-V": 25.0, "PBE0-D3(BJ)": 21.5, "r²SCAN-D4": 9.7, "LC-ωPBE-D3(BJ)": 33.2, "CCSD(T)": 32.8, "ωB97M-V in C-PCM": 18.7}, "energy_without_thermal_terms_by_ωB97M-V_kJ_per_mol": -29.7, "note": "By ωB97M-V, with the thermal terms, it lies under a neighbouring minimum, and so is no barrier from that side.", "centre": "Si2", "centre's_charge": 1.07, "centre's_neighbours": [{"atoms": "Si2–H5", "group": "H, which leaves", "length_ang": 3.419, "bond_order": 0, "charge": -0.46}, {"atoms": "Si2–O1", "group": "OH", "length_ang": 1.671, "bond_order": 0.73, "charge": -0.91, "hydrogen_bonds_accepted": 1, "angle_from_the_leaving_atom": 84}, {"atoms": "Si2–Si3", "group": "SiH₃", "length_ang": 2.36, "bond_order": 0.91, "charge": 0.3, "angle_from_the_leaving_atom": 103}, {"atoms": "Si2–Si4", "group": "SiH₃", "length_ang": 2.361, "bond_order": 0.92, "charge": 0.3, "angle_from_the_leaving_atom": 138}, {"atoms": "Si2–O6", "group": "OH", "length_ang": 1.629, "bond_order": 0.85, "charge": -1.0, "hydrogen_bonds_accepted": 0, "angle_from_the_leaving_atom": 34}], "other_changing_bonds": [{"atoms": "H5–H17", "length_ang": 1.112, "bond_order": 0.4}, {"atoms": "O6–H17", "length_ang": 1.148, "bond_order": 0.48}]}, {"point": "the products' complex", "molecules": "Si₃H₇O₂⁻ + H₂ + 3 H₂O", "free_energy_at_25_C_kJ_per_mol": {"ωB97M-V": -84.6, "PBE0-D3(BJ)": -76.3, "r²SCAN-D4": -90.0, "LC-ωPBE-D3(BJ)": -76.4, "CCSD(T)": -85.0, "ωB97M-V in C-PCM": -90.1}, "energy_without_thermal_terms_by_ωB97M-V_kJ_per_mol": -125.0, "centre": "Si2", "centre's_charge": 1.09, "centre's_neighbours": [{"atoms": "Si2–H5", "group": "H₂, which leaves", "length_ang": 3.625, "bond_order": 0, "charge": -0.0}, {"atoms": "Si2–O1", "group": "OH", "length_ang": 1.677, "bond_order": 0.71, "charge": -0.94, "hydrogen_bonds_accepted": 0}, {"atoms": "Si2–Si3", "group": "SiH₃", "length_ang": 2.37, "bond_order": 0.88, "charge": 0.26}, {"atoms": "Si2–Si4", "group": "SiH₃", "length_ang": 2.364, "bond_order": 0.91, "charge": 0.29}, {"atoms": "Si2–O6", "group": "O", "length_ang": 1.605, "bond_order": 0.95, "charge": -1.07, "hydrogen_bonds_accepted": 2}], "imaginary_modes_counted_as_real_per_cm": ["30i"]}], "barrier": {"at_25_C_kJ_per_mol": {"ωB97M-V": 50.2, "PBE0-D3(BJ)": 54.1, "r²SCAN-D4": 51.2, "LC-ωPBE-D3(BJ)": 55.3, "CCSD(T)": 64.7, "ωB97M-V in C-PCM": 48.2}, "range_over_the_methods_kJ_per_mol": 16.5, "that_range_as_percent_of_ωB97M-V's_barrier": 33, "by_ωB97M-V_it_runs": "from the reactants' complex to held point 2", "its_parts_by_ωB97M-V_kJ_per_mol": {"energy_in_a_vacuum": 66.7, "the_continuum": -12.9, "zero_point_energy": -11.0, "thermal_enthalpy": -4.7, "minus_T_times_entropy": 12.0}, "the_same_rise_by_the_structures'_B3LYP-D4_kJ_per_mol": 72.1}, "rates": [{"celsius": 25, "barrier_by_ωB97M-V_kJ_per_mol": 50.2, "log10_of_the_rate_per_second_with_1_mol_per_L_of_etchant": {"ωB97M-V": 4.0, "PBE0-D3(BJ)": 3.3, "r²SCAN-D4": 3.8, "LC-ωPBE-D3(BJ)": 3.1, "CCSD(T)": 1.5, "ωB97M-V in C-PCM": 4.4}, "log10_of_the_dilute_rate_constant_from_the_separate_reactants_by_ωB97M-V_L_per_mol_s": 6.4}, {"celsius": 80, "barrier_by_ωB97M-V_kJ_per_mol": 51.7, "log10_of_the_rate_per_second_with_1_mol_per_L_of_etchant": {"ωB97M-V": 5.2, "PBE0-D3(BJ)": 4.6, "r²SCAN-D4": 5.1, "LC-ωPBE-D3(BJ)": 4.5, "CCSD(T)": 3.1, "ωB97M-V in C-PCM": 5.5}}], "another_path": {"mechanism": "associative: the centre takes a new group, and the bond breaks afterwards", "points": ["the reactants' complex", "held point 1", "intermediate 1", {"point": "saddle 2", "what": "Between the two ends of its descents, Si2–H5 breaks, H17 moves from O6 to O7 and H18 moves from O7 to H5.", "unstable_mode_per_cm": "1152i", "that_mode_mostly_changes": ["H5–H18", "O7–H18"], "free_energy_at_25_C_kJ_per_mol": {"ωB97M-V": 38.2, "PBE0-D3(BJ)": 37.1, "r²SCAN-D4": 27.2, "LC-ωPBE-D3(BJ)": 45.5, "CCSD(T)": 51.1, "ωB97M-V in C-PCM": 31.4}, "energy_without_thermal_terms_by_ωB97M-V_kJ_per_mol": -20.6, "centre": "Si2", "centre's_charge": 1.05, "centre's_neighbours": [{"atoms": "Si2–H5", "group": "H, which leaves", "length_ang": 2.528, "bond_order": 0.09, "charge": -0.42}, {"atoms": "Si2–O1", "group": "OH", "length_ang": 1.67, "bond_order": 0.74, "charge": -0.94, "hydrogen_bonds_accepted": 0, "angle_from_the_leaving_atom": 172}, {"atoms": "Si2–Si3", "group": "SiH₃", "length_ang": 2.343, "bond_order": 0.94, "charge": 0.33, "angle_from_the_leaving_atom": 68}, {"atoms": "Si2–Si4", "group": "SiH₃", "length_ang": 2.349, "bond_order": 0.92, "charge": 0.28, "angle_from_the_leaving_atom": 69}, {"atoms": "Si2–O6", "group": "OH", "length_ang": 1.675, "bond_order": 0.71, "charge": -0.91, "hydrogen_bonds_accepted": 1, "angle_from_the_leaving_atom": 84}], "other_changing_bonds": [{"atoms": "H5–H18", "length_ang": 1.084, "bond_order": 0.43}, {"atoms": "O7–H18", "length_ang": 1.175, "bond_order": 0.46}]}, "the products' complex"], "barrier_at_25_C_kJ_per_mol": {"ωB97M-V": 51.7, "PBE0-D3(BJ)": 51.8, "r²SCAN-D4": 47.0, "LC-ωPBE-D3(BJ)": 54.7, "CCSD(T)": 67.4, "ωB97M-V in C-PCM": 48.3}}, "net_reaction": {"about": "That bond's reaction with the neutral reagent, between separate molecules in the continuum with no explicit water, each at 1 mol/L but for water, which is pure. Against eight measured equilibria, ωB97M-V's net reactions are 28 kJ/mol (109%) too favourable for the four in which HF replaces a borate's OH, and 6 (47%) off on average for the rest.", "smiles": "O + O[SiH]([SiH3])[SiH3] >> O[Si](O)([SiH3])[SiH3] + [H][H]", "free_energy_at_25_C_kJ_per_mol": {"ωB97M-V": -73.5, "PBE0-D3(BJ)": -64.8, "r²SCAN-D4": -76.7, "LC-ωPBE-D3(BJ)": -69.2, "CCSD(T)": -71.4, "ωB97M-V in C-PCM": -81.1}, "energy_without_thermal_terms_by_ωB97M-V_kJ_per_mol": -62.2}, "starts_in_the_search": 9408, "doubts": ["Some of these results are doubtful; see the notes after them."], "series": ["Si–H, with OH or SiH₃ on the centre, in which what changes is the number of SiH₃ groups on the centre", "M(OH)–H with two M′H₃ groups, in which what changes is the elements M and M′", "Si(SiH₃)(OH)R–H, in which what changes is the group R on the centre", "Si(SiH₃)₂(OH)–H with each etchant"], "structures_ang": {"the separate cluster": ["O -0.884 -1.201 -1.616", "Si -0.354 0.138 -0.758", "Si -1.498 0.364 1.288", "Si 1.972 0.069 -0.392", "H -0.777 -2.074 -1.207", "H -0.682 1.289 -1.640", "H -1.045 1.600 1.982", "H -2.969 0.446 1.080", "H -1.213 -0.800 2.169", "H 2.719 -0.046 -1.674", "H 2.406 1.311 0.303", "H 2.326 -1.096 0.463"], "the reactants' complex": ["O -0.519 -0.104 0.000", "Si -0.217 0.813 1.297", "Si 0.719 2.901 0.714", "Si 1.284 -0.227 2.794", "H -1.451 1.122 2.095", "O -0.006 0.719 -2.440", "O 0.520 -2.494 -0.301", "O 0.174 -2.027 -3.061", "O -2.906 -0.952 -0.789", "H -0.213 0.455 -1.490", "H -0.170 3.687 -0.189", "H 2.021 2.734 0.007", "H 0.977 3.738 1.921", "H 2.598 -0.495 2.144", "H 1.547 0.632 3.985", "H 0.770 -1.534 3.296", "H -0.809 1.156 -2.758", "H 0.118 -1.586 -0.131", "H -0.105 -3.122 0.092", "H 0.300 -2.317 -2.130", "H 0.092 -1.051 -2.976", "H -2.017 -0.620 -0.472", "H -2.705 -1.428 -1.608"], "held point 1": ["O 0.922 1.232 0.917", "Si 1.631 -0.287 0.863", "Si 2.239 -0.953 -1.307", "Si 0.351 -1.951 1.919", "H 2.875 -0.059 1.661", "O -1.895 2.985 -0.164", "O -2.646 0.517 0.951", "O -0.730 1.555 -2.282", "O -0.811 -0.368 -0.597", "H 0.084 1.229 0.423", "H 3.684 -1.326 -1.387", "H 2.026 0.155 -2.278", "H 1.466 -2.137 -1.767", "H -0.833 -1.354 2.597", "H -0.127 -2.983 0.961", "H 1.134 -2.669 2.969", "H -2.201 2.188 0.327", "H -1.926 0.085 0.351", "H -2.354 0.344 1.858", "H -0.735 0.728 -1.666", "H 0.206 1.733 -2.456", "H -0.916 -1.263 -0.945", "H -1.445 2.599 -0.951"], "intermediate 1": ["O 1.991 -0.136 -0.481", "Si 0.176 -0.178 -0.889", "Si 0.533 -1.405 -2.872", "Si -0.308 -1.452 1.045", "H 0.260 1.308 -0.885", "O -0.276 2.738 2.035", "O 2.175 1.378 1.712", "O -2.516 1.634 0.718", "O -1.630 0.072 -1.261", "H 2.403 -1.006 -0.368", "H 1.691 -2.345 -2.787", "H 0.824 -0.502 -4.028", "H -0.648 -2.223 -3.281", "H -0.493 -0.603 2.259", "H -1.562 -2.256 0.918", "H 0.779 -2.419 1.389", "H 0.533 2.203 1.876", "H 2.157 0.782 0.908", "H 2.288 0.778 2.464", "H -2.985 1.063 1.345", "H -2.244 1.027 -0.030", "H -2.144 -0.746 -1.340", "H -1.003 2.286 1.552"], "held point 2": ["O -3.390 -1.098 -0.664", "Si -1.902 -0.507 -0.186", "Si -0.338 -0.794 -1.930", "Si -2.329 1.737 0.384", "H 0.634 1.045 0.331", "O 3.547 -1.097 0.848", "O 0.990 -0.649 1.970", "O 2.886 1.187 -0.671", "O -1.468 -1.419 1.132", "H -3.422 -1.989 -1.047", "H -0.896 -1.715 -2.969", "H 0.932 -1.402 -1.457", "H -0.031 0.490 -2.614", "H -1.739 2.676 -0.606", "H -1.816 2.076 1.737", "H -3.802 1.996 0.402", "H -0.580 -1.222 1.528", "H 0.871 0.132 1.291", "H 0.990 -0.226 2.843", "H 2.765 1.026 -1.619", "H 1.946 1.151 -0.286", "H 2.702 -1.069 1.346", "H 3.452 -0.331 0.239"], "intermediate 2": ["O -1.106 0.519 -0.464", "Si 0.410 1.054 -0.036", "Si 1.276 2.018 -2.006", "Si 0.274 2.607 1.733", "H 1.249 -2.311 -0.539", "O 1.346 -0.179 0.521", "O -0.572 -1.697 -2.257", "O -0.437 -3.115 1.112", "O -2.239 -1.096 1.342", "H -1.586 -0.027 0.222", "H 0.391 3.107 -2.506", "H 1.424 1.010 -3.092", "H 2.617 2.610 -1.745", "H -0.396 1.999 2.918", "H 1.626 3.064 2.156", "H -0.507 3.810 1.333", "H 1.325 -1.100 0.032", "H 0.148 -2.007 -1.644", "H -0.917 -0.911 -1.791", "H -0.820 -3.927 0.744", "H 0.249 -2.822 0.430", "H -2.156 -0.750 2.244", "H -1.600 -1.857 1.296"], "saddle 1": ["O -1.078 0.499 -0.502", "Si 0.445 1.020 -0.055", "Si 1.275 2.055 -2.007", "Si 0.256 2.561 1.724", "H 1.296 -2.264 -0.480", "O 1.388 -0.208 0.452", "O -0.579 -1.716 -2.249", "O -0.461 -3.104 1.155", "O -2.247 -1.052 1.357", "H -1.572 -0.019 0.193", "H 0.383 3.153 -2.475", "H 1.423 1.084 -3.127", "H 2.616 2.654 -1.753", "H -0.404 1.933 2.905", "H 1.593 3.050 2.166", "H -0.550 3.754 1.341", "H 1.344 -1.243 -0.043", "H 0.147 -2.026 -1.656", "H -0.903 -0.921 -1.779", "H -0.846 -3.900 0.757", "H 0.237 -2.807 0.505", "H -2.144 -0.681 2.247", "H -1.620 -1.822 1.324"], "the products' complex": ["O 0.303 1.417 -0.661", "Si -0.130 -0.203 -0.653", "Si 1.545 -1.371 -1.855", "Si -2.163 -0.233 -1.861", "H -2.078 2.237 1.188", "O -0.275 -0.835 0.815", "O -2.631 -0.734 1.984", "O 1.787 -0.399 2.352", "O 2.624 1.687 0.811", "H 1.149 1.610 -0.188", "H 1.767 -0.837 -3.231", "H 1.217 -2.819 -2.010", "H 2.862 -1.306 -1.154", "H -3.200 0.655 -1.260", "H -2.737 -1.608 -1.909", "H -1.980 0.206 -3.275", "H -2.625 2.569 1.602", "H -1.727 -0.764 1.541", "H -2.870 0.204 1.975", "H 2.433 0.916 1.408", "H 0.981 -0.622 1.776", "H 2.355 -1.183 2.314", "H 3.392 1.414 0.287"], "saddle 2": ["O 0.174 1.228 1.774", "Si 0.565 0.488 0.328", "Si 2.635 1.382 -0.306", "Si 0.575 -1.843 0.623", "H 1.495 -0.679 -1.712", "O -0.678 0.933 -0.704", "O -0.186 -0.075 -3.088", "O -2.151 0.193 2.809", "O -3.117 0.110 0.245", "H -0.636 0.883 2.228", "H 3.080 2.481 0.610", "H 3.702 0.346 -0.263", "H 2.597 1.972 -1.671", "H -0.283 -2.543 -0.371", "H 1.952 -2.401 0.532", "H 0.054 -2.245 1.970", "H -0.579 0.623 -1.656", "H 0.725 -0.418 -2.431", "H 0.193 0.575 -3.699", "H -2.589 0.078 1.929", "H -1.985 -0.707 3.126", "H -2.270 0.402 -0.177", "H -3.273 -0.783 -0.100"]}, "notes_on_the_results": {"doubts": ["The highest point of the climb is held point 2, and no saddle, so the barrier is only a rough one."]}, "run_times": ["search by a learned potential (OrbMol-v2) plus a model of solvation, 7 runs (11 to 23 atoms): 17 to 1,280 s each on 16 vCPUs (AMD EPYC).", "convergence of saddles, with the descents to their ends, by B3LYP-D4 in C-PCM water, in PySCF, 4 runs (23 atoms): 440 to 567 s each on 8 vCPUs (AMD EPYC, Intel Xeon).", "relaxation of the lowest candidates by B3LYP-D4 in C-PCM water, in PySCF, 4 runs (23 atoms): 213 to 491 s each on 8 vCPUs (AMD EPYC, Intel Xeon).", "vibrations by B3LYP-D4 in C-PCM water, in PySCF, 9 runs (23 atoms): 366 to 598 s each on 16 vCPUs (AMD EPYC, Intel Xeon).", "def2-TZVPD single points in PySCF, in four functionals in SMD water, and in ωB97M-V also in C-PCM and a vacuum, 15 runs (2 to 23 atoms): 5 to 678 s each on 4 vCPUs (AMD EPYC, Intel Xeon).", "relaxed scan of a bond by B3LYP-D4 in C-PCM water, in PySCF, 2 runs (23 atoms): 385 to 1,014 s each on 8 vCPUs (AMD EPYC, Intel Xeon).", "relaxation of the lowest candidates by B3LYP-D4 in C-PCM water, in PySCF, 5 runs (2 to 13 atoms): 12 to 125 s each on 4 vCPUs (AMD EPYC).", "vibrations by B3LYP-D4 in C-PCM water, in PySCF, 5 runs (2 to 13 atoms): 4 to 368 s each on 4 vCPUs (AMD EPYC).", "search by a learned potential (OrbMol-v2) plus a model of solvation, 2 runs (2 to 3 atoms): 10 to 13 s each on 4 vCPUs (AMD EPYC)."]}